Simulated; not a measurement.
{"formula": "Ti2Ru5B4", "space_group": "Pbam", "property": "optical response and colour of a metal", "method": {"name": "r²SCAN", "program": "dft", "known_error": "In our tests on 21 metals, its reflectance near 633 nm missed the measured one by 4 percentage points in the median, but by 19 to 28 in copper, TiN and AuAl₂, and in an earlier test by 38 in VN."}, "notes": ["The spectrum is that of independent particles, without local fields or spin–orbit coupling. The free electrons' damping isn't calculated, but taken as 0.1 eV. The transitions between bands are smeared by 0.1 eV, and their lifetimes, which would smooth peaks and dips, are left out.", "A reflectance is a flat surface's at normal incidence, and the colour is that of its mirror reflection in daylight. They and ε are means over polarisations. The film is free-standing and has that mean ε, and the sunlight is AM1.5G. The sphere is far smaller than the wavelength, and a value for a range is a mean over photon energy.", "The lowest plasmon is taken as the first energy at which ε₁ rises through zero with an ε₂ under 2, or under 5 if that zero is sharp."], "values": {"unscreened_plasma_energy_of_free_electrons_eV": 2.46, "least_unscreened_plasma_energy_over_polarisations_eV": 1.72, "polarisation_of_plasmon_and_onset": "along c", "lowest_plasmon_eV": null, "interband_onset_eV": null, "reflectance_percent": {"450 nm": 54, "550 nm": 52, "633 nm": 51, "650 nm": 52}, "permittivity_at_633_nm": {"ε1": 18, "ε2": 23}, "interband_ε2": {"0.5 eV": 30, "0.75 eV": 21, "1 eV": 22, "1.25 eV": 21, "1.5 eV": 19, "2 eV": 23, "3 eV": 27, "5 eV": 13}, "colour_CIELAB": {"L*": 77, "a*": 0, "b*": -2, "C*": 2}, "sunlight_absorbed_by_an_opaque_piece_percent": 48, "daylight_through_a_10_nm_film_percent": 16, "width_of_hyperbolic_range_eV": 0.16, "absorption_of_a_small_sphere_in_water_um2_per_um3": {"400 to 700 nm": 6.9, "700 to 1350 nm": 2.9}, "mean_interband_ε2_from_800_to_2500_nm": 22}, "structure": {"cell": {"a": 8.587, "b": 9.752, "c": 2.918}, "sites": [["Ti", "4g", 0.16, 0.1826, 0], ["Ru", "2b", 0, 0, 0.5], ["Ru", "4h", 0.0932, 0.7336, 0.5], ["Ru", "4h", 0.174, 0.4435, 0.5], ["B", "4g", 0.0352, 0.5843, 0], ["B", "4g", 0.145, 0.8971, 0]], "relaxed_in": "r²SCAN", "starting_structure": "a guess, made by putting other elements into another crystal's structure, and relaxing or resizing it with learned potentials"}, "ground_state": {"method": "r²SCAN", "program": "dft", "energy_above_hull_meV_per_atom": 3, "magnetic_order": "none"}, "notes_on_the_results": {"notes": ["The free electrons' plasma energy is 2.46 eV (1.8 along a, 1.7 along b and 3.4 along c). The plasmon is given for light polarised along c, where the crystal conducts best. That polarisation's ε₁ first rises through zero at 0.60 eV, but with an ε₂ of 14 that is too damped to count as a plasmon. That polarisation has no plasmon up to 24 eV.", "Up to 8 eV, the mean ε₂ of the transitions between bands has local peaks of 31 at 0.5 eV, 24 at 1.1 eV and 27 at 3.0 eV. For light polarised along c, the ε₂ of the transitions between bands is already over 1 at 0.3 eV, the lowest energy that is looked at, so no onset is given.", "At 633 nm, depending on the polarisation, it reflects 55% along a, 50% along b and 50% along c, a contrast of 5 points.", "The absorption of a small sphere of it in water has no strong, clear peak between 0.5 and 5 eV, but rises to 44 μm² per μm³ by 5 eV. The sphere's plasmon needs ε₁ near −3.5 and a small ε₂.", "From 0.3 eV, the lowest energy that is looked at, to 0.46 eV the crystal is hyperbolic: ε₁ is negative for one polarisation and positive for another, and in both larger in size than ε₂. The loss matters least at 0.36 eV, where ε is 16 + 41i along a, 46 + 37i along b and −50 + 30i along c. Its upper end is set by the negative ε₁, and just beyond it ε is −18 + 19i along c."]}, "run_times": {"this_property": ["r²SCAN single point with independent-particle optics (22 atoms, 264 k-points, 132-point k-mesh for the optics, 270 bands, k·p interpolation between the k-points): 77 s on 16 vCPUs (AMD EPYC)."]}}